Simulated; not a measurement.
{"formula": "K4CaSi3O9", "space_group": "Ama2", "property": "relaxed structure and formation energy", "method": {"name": "r²SCAN", "program": "dft", "known_error": "On oxides and halides in our tests, it missed measured formation enthalpies by 0.07 eV per atom and volumes by 1% on average. Its competing phases and elements may have used any of our builds. Put on one zero, their energies agreed within 0.13 meV per atom in nine of ten, but about one magnetic run in fifty ended in another state."}, "notes": ["A learned potential took the relaxation's first steps, and DFT finished it. No distortion of lower symmetry was looked for, except any that an order of spins or orbitals brings, so the crystal may be unstable against one.", "The hull is built from a list of measured and predicted phases of these elements, in the same method. Most of those were relaxed by a learned potential and then loosely by DFT, which in a few left the potential's cell as it was.", "A label such as K1 counts that element's sites, in the structure's order.", "The formation energy is relative to bcc K, fcc Ca, diamond Si and O₂ molecules.", "Our list of phases has no other structure of this formula, so none was compared.", "The gap in r²SCAN is typically 20 to 30% too narrow, by our tests."], "values": {"formation_energy_eV_per_atom": -2.776, "energy_above_hull_meV_per_atom": 0, "cohesive_energy_eV_per_atom": 5.43, "band_gap_eV": 4.93, "gap_is_direct": false, "least_direct_gap_eV": 4.97, "density_g_per_cm3": 2.83, "volume_Å3_per_atom": 14.67, "magnetic_order": "none", "dimensions_of_bonding": 3, "is_polar": true, "nearest_neighbours_Å": {"Si–O": 1.6, "Ca–O": 2.28, "K–O": 2.52}, "neighbours": {"K1": "6 O (2 at 2.52, 2 at 2.68 and 2 at 2.92 Å)", "K2": "9 O (5 at 2.74 to 2.84 and 4 at 3.27 to 3.52 Å), 4 Si (2 at 3.42 and 2 at 3.49 Å) and 2 K at 3.50 Å [4 more O at 4.05 to 4.09 Å]", "K3": "10 O at 2.76 to 3.09 Å", "K4": "8 O (6 at 2.71 to 2.91 and 2 at 3.38 Å) and 2 K at 3.28 Å", "Ca": "6 O at 2.28 to 2.44 Å [CaO₆ octahedron, angles 76 to 97°]", "Si1 and Si2": "4 O at 1.60 to 1.68 Å [SiO₄ tetrahedron, angles 103 to 118°]", "O1": "2 Si at 1.68 Å (136° apart) and 3 K (2 at 2.76 and 1 at 2.84 Å)", "O2 and O3": "1 Si at 1.60 to 1.61 Å, 1 Ca at 2.28 to 2.42 Å and 4 K at 2.80 to 2.93 Å", "O4": "1 Si at 1.60 Å, 1 Ca at 2.44 Å and 3 K (1 at 2.71, 1 at 2.74 and 1 at 2.87 Å)", "O5": "1 Si at 1.60 Å, 1 Ca at 2.43 Å and 4 K (2 at 2.52 to 2.72, 1 at 3.09 and 1 at 3.52 Å)", "O6": "2 Si at 1.67 and 1.68 Å (141° apart) and 4 K (1 at 2.68 and 3 at 3.03 to 3.38 Å)"}, "shortest_distances_of_other_pairs_Å": {"Si–Si": 3.12, "K–Si": 3.19, "Ca–Si": 3.29, "K–Ca": 3.42}, "lowest_mixture_of_other_formulas": [{"formula": "K2SiO3", "space_group": "Cmce", "share_of_atoms": 0.471, "formation_energy_eV_per_atom": -2.538, "structure_is_by_analogy": true}, {"formula": "K2Ca3Si3O10", "space_group": "P-1", "share_of_atoms": 0.353, "formation_energy_eV_per_atom": -3.066, "structure_is_from": "the Materials Project"}, {"formula": "K2Si2O5", "space_group": "P2_1/c", "share_of_atoms": 0.176, "formation_energy_eV_per_atom": -2.738, "structure_is_by_analogy": true}], "energy_above_that_mixture_meV_per_atom": -16}, "structure": {"cell": {"a": 10.87, "b": 7.789, "c": 11.782}, "sites": [["K", "4a", 0, 0, 0], ["K", "4a", 0, 0, 0.4275], ["K", "4b", 0.25, 0.0527, 0.643], ["K", "4b", 0.25, 0.2162, 0.9362], ["Ca", "4b", 0.25, 0.4835, 0.6979], ["Si", "4b", 0.25, 0.2776, 0.3981], ["Si", "8c", 0.0324, 0.3052, 0.2213], ["O", "4a", 0, 0, 0.6681], ["O", "4b", 0.25, 0.0714, 0.395], ["O", "4b", 0.25, 0.3654, 0.5208], ["O", "8c", 0.092, 0.2845, 0.7641], ["O", "8c", 0.1125, 0.2056, 0.1289], ["O", "8c", 0.1258, 0.3517, 0.3308]], "relaxed_in": "r²SCAN", "before_relaxation": {"source": "a guess, made by putting other elements into another crystal's structure, and relaxing or resizing it with learned potentials", "space_group": "Ama2", "cell": {"a": 10.877, "b": 7.804, "c": 11.771}, "sites": [["K", "4a", 0, 0, 0], ["K", "4a", 0, 0, 0.4261], ["K", "4b", 0.25, 0.0542, 0.6423], ["K", "4b", 0.25, 0.2162, 0.9364], ["Ca", "4b", 0.25, 0.4829, 0.6982], ["Si", "4b", 0.25, 0.279, 0.3975], ["Si", "8c", 0.0326, 0.3058, 0.2209], ["O", "4a", 0, 0, 0.6669], ["O", "4b", 0.25, 0.073, 0.3943], ["O", "4b", 0.25, 0.3655, 0.5206], ["O", "8c", 0.0919, 0.2829, 0.7643], ["O", "8c", 0.1127, 0.2051, 0.1292], ["O", "8c", 0.126, 0.3536, 0.3302]]}}, "notes_on_the_results": {"notes": ["Through its 6 O, Ca shares corners with 6 Si. Through its 4 O, each Si shares corners with 2 Ca and 2 Si (Si–O–Si 136 to 141°). That count leaves out K.", "The K₂SiO₃ in the mixture lies 5 meV per atom below a measured form, which is in space group P2_1/c (COD 1530995).", "The K₂Si₂O₅ in the mixture lies 4 meV per atom below a measured form, which is in space group Cc (COD 2003026).", "The relaxed crystal is itself among the listed phases, one built by analogy with a form of K₄SrSi₃O₉.", "No moments survive from a start with parallel spins.", "The band gap is indirect, from the zone-boundary point k = (0, 0.5, 0.5) to Γ. The least direct gap lies at Γ. Here k is in the reciprocal axes of the conventional cell."]}, "run_times": {"relaxation_and_ground_state": ["The learned potential PET-MAD, first guess at the structure, which DFT may not use (34 atoms): 20 s on 4 vCPUs (Intel Xeon).", "r²SCAN single point, 2 runs (34 atoms): 20 s (24 k-points, spin-polarised) and 28 s (96 k-points) on 16 vCPUs (Intel Xeon).", "r²SCAN relaxation (34 atoms, 24 k-points, 5 steps): 20 s on 16 vCPUs (Intel Xeon).", "r²SCAN single point with band energies, 3 runs (34 atoms, 24 k-points): from 15 s (bands at 10 k-points) to 37 s (bands at 43 k-points) on 16 vCPUs (Intel Xeon), summing to 68 s.", "Together these used 38 vCPU-minutes."]}}